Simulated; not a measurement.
{"formula": "TlCrMoF6", "space_group": "C2/c", "property": "relaxed structure and formation energy", "method": {"name": "r²SCAN+U (U = 1 eV on Cr and 2.7 eV on Mo)", "program": "our DFT code", "known_error": "On oxides and halides with a U in our tests, it missed measured formation enthalpies by 0.03 eV per atom and volumes by 1% on average. Its competing phases and elements may have used any of our builds. Put on one zero, their energies agreed within 0.13 meV per atom in nine of ten, but about one magnetic run in fifty ended in another state."}, "notes": ["A learned potential took the relaxation's first steps, and DFT finished it. No distortion of lower symmetry was looked for, except any that an order of spins or orbitals brings, so the crystal may be unstable against one.", "The values with spin–orbit coupling rest on a further run, with no atom moved and the spins started along c. All the others leave it out. In our tests on six compounds, our DFT code and VASP differed by 0.01 eV per atom on average in the coupling's effect on the formation energy.", "The hull is built from a list of measured and predicted phases of these elements, in the same method. Most of those were relaxed by a learned potential and then loosely by DFT, which in a few left the potential's cell as it was.", "The energies of the metals with a U, and of O₂, F₂ and Cl₂, each have a shift that is fitted to measured formation enthalpies.", "In our tests on fluorides of Cr and Co, the method favoured the metal's higher valence by about 0.2 eV per metal atom, which bears on the energy above the hull.", "A label such as F1 counts that element's sites, in the structure's order.", "The formation energy is relative to hcp Tl, Cr's fitted energy, Mo's fitted energy and F₂'s fitted energy.", "Our list of phases has no other structure of this formula, so none was compared.", "Its gap is called direct or indirect in the zone of the magnetic cell, which is twice as large as the crystal's primitive cell and folds its bands.", "The gap in r²SCAN+U may be too narrow, but a U on Mo or W can also open a gap in a crystal that is really a metal.", "r²SCAN+U can choose the wrong magnetic order, or give one to a crystal that really has none.", "With a U, an order of the d orbitals can distort a crystal far more than it really does."], "caution": "Some of these results are doubtful; see the notes after them.", "structure": {"cell": {"a": 5.827, "b": 9.451, "c": 11.821, "beta": 91.63}, "sites": [["Tl", "4a", 0, 0, 0], ["Cr", "4e", 0, 0.3235, 0.25], ["Mo", "4e", 0, 0.6583, 0.25], ["F", "8f", 0.1319, 0.4845, 0.3425], ["F", "8f", 0.1566, 0.1945, 0.8506], ["F", "8f", 0.1879, 0.1741, 0.332]], "relaxed_in": "r²SCAN+U (U = 1 eV on Cr and 2.7 eV on Mo)", "before_relaxation": {"source": "a calculated one from the Alexandria database", "space_group": "P-31c", "cell": {"a": 5.766, "c": 11.723}, "sites": [["Tl", "2b", 0, 0, 0], ["Cr", "2c", "1/3", "2/3", 0.25], ["Mo", "2d", "2/3", "1/3", 0.25], ["F", "12i", 0.0045, 0.3724, 0.6561]]}}, "values": {"formation_energy_eV_per_atom": -2.542, "energy_above_hull_meV_per_atom": 104, "band_gap_eV": 2.16, "gap_is_direct": true, "least_direct_gap_eV": 2.16, "density_g_per_cm3": 4.76, "volume_Å3_per_atom": 18.07, "magnetic_order": "antiferromagnetic", "kind_of_order_is_decided_in_this_method": true, "net_moment_μB_per_formula_unit": 0.0, "formation_energy_with_spin_orbit_eV_per_atom": -2.518, "band_gap_with_spin_orbit_eV": 2.12, "dimensions_of_bonding": 3, "is_polar": false, "nearest_neighbours_Å": {"Cr–F": 2.01, "Mo–F": 2.03, "Tl–F": 2.72}, "neighbours": {"Tl": "6 F (2 at 2.72, 2 at 2.80 and 2 at 2.82 Å) [TlF₆ octahedron, angles 78 to 102°]", "Cr": "6 F (2 at 2.01, 2 at 2.02 and 2 at 2.36 Å) [CrF₆ octahedron, uneven bonds, angles 75 to 99°]", "Mo": "6 F (2 at 2.03, 2 at 2.09 and 2 at 2.11 Å) [MoF₆ octahedron, angles 78 to 97°]", "F1": "1 Cr at 2.01 Å, 1 Mo at 2.11 Å (Cr–F–Mo 100°) and 1 Tl at 2.80 Å", "F2": "1 Mo at 2.03 Å, 1 Cr at 2.36 Å (Mo–F–Cr 97°) and 1 Tl at 2.72 Å", "F3": "1 Cr at 2.02 Å, 1 Mo at 2.09 Å (Cr–F–Mo 107°) and 1 Tl at 2.82 Å"}, "shortest_distances_of_other_pairs_Å": {"Cr–Mo": 3.16}, "lowest_mixture_of_other_formulas": [{"formula": "TlCrF4", "space_group": "C2/c", "share_of_atoms": 0.667, "formation_energy_eV_per_atom": -2.726, "structure_is_by_analogy": true}, {"formula": "MoF3", "space_group": "R-3c", "share_of_atoms": 0.296, "formation_energy_eV_per_atom": -2.795, "structure_is_from": "the Materials Project"}, {"formula": "Mo", "share_of_atoms": 0.037}], "energy_above_that_mixture_meV_per_atom": 104}, "notes_on_the_results": {"notes": ["The crystal's relaxation began in space group P-31c with 18 atoms in the primitive cell, and didn't keep that symmetry.", "Through its 6 F, Tl shares corners with 6 Cr and 6 Mo. Through its 6 F, Cr shares edges with 3 Mo, and corners with 6 Tl. Through its 6 F, Mo shares edges with 3 Cr, and corners with 6 Tl.", "The lowest calculated mixture of competing phases rests on the fitted energy of Mo, with which that metal's compounds are usually off by 0.1 eV for each of its atoms, and seldom by over 0.3. Alloys and other metal-rich compounds of Mo are left out in r²SCAN+U, and one of them might lower the mixture.", "Occupations of the d shells' natural orbitals, out of 1 for each spin, with U = 1 eV on Cr and 2.7 eV on Mo: Cr, majority 0.99 × 2, 0.98, 0.96, 0.17 and minority 0.12, 0.07, 0.05, 0.04, 0.03; Mo, majority 0.99 × 2, 0.98, 0.24, 0.23 and minority 0.21, 0.20, 0.10, 0.09, 0.08.", "The electrons with a U may settle in several states, and this is the lowest that a search found in this cell. The orbitals with a U have less symmetry than the starting structure, and the atoms were free to follow."]}, "run_times": {"relaxation_and_ground_state": ["The learned potential PET-OMat, first guess at the structure, which DFT may not use (18 atoms): 11 s on 4 vCPUs (AMD EPYC).", "Our DFT code, r²SCAN+U single point (18 atoms, 32 k-points, spin-polarised): 35 s on 4 vCPUs (Intel Xeon).", "Our DFT code, r²SCAN+U search for the lowest filling of the orbitals, 3 runs (spin-polarised, light settings): from 32 s (36 atoms, 4 k-points) to 4.9 min (18 atoms, 12 k-points) on 4 vCPUs (Intel Xeon), summing to 6.7 min.", "Our DFT code, r²SCAN+U single point, 19 runs (spin-polarised): from 20 s (18 atoms, 32 k-points, light settings) to 45 s (18 atoms, 32 k-points) on 4 vCPUs (Intel Xeon), summing to 9.9 min.", "Our DFT code, r²SCAN+U single point, 16 runs (36 atoms, spin-polarised, light settings): from 6 s (15 k-points) to 23 s (16 k-points) on 16 vCPUs, summing to 3.2 min.", "Our DFT code, r²SCAN+U relaxation, 5 runs (spin-polarised): from 6 s (18 atoms, 30 k-points, 2 steps) to 38 s (36 atoms, 60 k-points, 6 steps) on 16 vCPUs, summing to 96 s.", "Our DFT code, r²SCAN+U single point with band energies, 3 runs (36 atoms, spin-polarised): from 15 s (12 k-points, bands at 14 k-points) to 1.8 min (60 k-points, bands at 70 k-points) on 16 vCPUs, summing to 2.9 min.", "Our DFT code, r²SCAN+U+SOC single point with band energies (36 atoms, 12 k-points, bands at 14 k-points): 39 s on 16 vCPUs (AMD EPYC).", "Together these used 3.4 vCPU-hours."]}}